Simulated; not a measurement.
{"formula": "Tl3Tb2HoS6", "space_group": "C2/m", "property": "orbital make-up of the electronic states", "method": {"name": "r²SCAN+rVV10, with Löwdin's projections of the states", "program": "our DFT code", "known_error": "In our tests on 61 crystals, our DFT code and VASP agreed within 0.05 eV on a centre and 1 point on a share nine times in ten, but another choice of orbitals often changes a share by 10 to 60% of itself, and typically moves a centre by 0.1 eV, or by 0.3 for an early metal's d and 0.7 for a metal's p."}, "notes": ["Our DFT code projects the states on free atoms' orbitals, made orthogonal by Löwdin's method, and our own script averages over energy, so counts and shares are approximate.", "A shell's centre is the mean energy of the middle 80% of its filled states, over all its element's atoms, and its marks are the means around their 10% and 90% points. Its count includes its share of the bonds, so a formally empty shell has one too.", "Energies are from the valence-band top, and states are counted down to −17 eV. A shell may have gaps between its marks, so its centre is a mean and needn't be a level. Weight in a distant band can pull a mark far out, and the centre too.", "The shares of the highest filled and the lowest empty state are means over any states that are degenerate with them. Those within 0.3 eV can differ, since a flatter band nearby can outweigh that state.", "The rest of the states lies in shells that aren't named, such as most elements' outer s, or in no orbital, as between the atoms. Most metals' empty p shells aren't projected on, so their neighbours' counts and shares take in part of that weight.", "The d shells of Tb and Ho are wide enough to take in part of the neighbours' states, so their weight in the filled states can be too high.", "These states are calculated without spin–orbit coupling, which would split Tl 6p.", "The remaining notes are on the crystal's structure and ground state.", "Tb and Ho are calculated as trivalent, with their 4f electrons held in the core, so those moments and levels are left out. Their PAW files are pslibrary's, regenerated with an added f projector that was set by agreement with VASP.", "The gap in r²SCAN+rVV10 is typically 20 to 30% too narrow, by our tests.", "With spin–orbit coupling a gap in r²SCAN+rVV10 is usually too narrow, so it needn't be nearer the real one than the gap without.", "The ground state's values with spin–orbit coupling are our DFT code's without it, plus the changes that VASP finds in r²SCAN, since our DFT code can't add it with our PAW files that hold 4f electrons in the core."], "caution": "The crystal's structure or ground state is in some doubt; see the notes after the results.", "values": {"filled_shells": {"Tl 6s": {"electrons_per_atom": 1.9, "centre_eV": -4.61, "lower_mark_eV": -6.3, "upper_mark_eV": -1.4}, "Tl 6p": {"electrons_per_atom": 0.9, "centre_eV": null, "lower_mark_eV": null, "upper_mark_eV": -2.2}, "Tb 5d": {"electrons_per_atom": 1.8, "centre_eV": null, "lower_mark_eV": null, "upper_mark_eV": -1.8}, "Ho 5d": {"electrons_per_atom": 1.8, "centre_eV": null, "lower_mark_eV": null, "upper_mark_eV": -1.8}, "S 3p": {"electrons_per_atom": 4.7, "centre_eV": -2.62, "lower_mark_eV": -4.3, "upper_mark_eV": -1.4}}, "shares_within_0.3_eV_of_the_valence_band_top_percent": {"S 3p": 76, "Tl 6s": 20, "Tb 5d": 1, "Tl 6p": 1, "the rest": 2}, "shares_within_0.3_eV_of_the_conduction_band_bottom_percent": {"Tl 6p": 36, "Tb 5d": 27, "S 3p": 12, "Ho 5d": 11, "Tl 6s": 1, "the rest": 13}, "shares_of_the_highest_filled_state_percent": {"S 3p": 78, "Tl 6s": 20, "the rest": 2}, "shares_of_the_lowest_empty_state_percent": {"Tl 6p": 67, "S 3p": 19, "the rest": 14}}, "structure": {"cell": {"a": 6.914, "b": 11.976, "c": 7.806, "beta": 107.18}, "sites": [["Tl", "2a", 0, 0, 0], ["Tl", "4g", 0, 0.3328, 0], ["Tb", "4h", 0, 0.1666, 0.5], ["Ho", "2d", 0, 0.5, 0.5], ["S", "4i", 0.2363, 0, 0.7007], ["S", "8j", 0.2321, 0.3346, 0.7]], "relaxed_in": "r²SCAN+rVV10", "starting_structure": "a calculated one from the Alexandria database"}, "ground_state": {"method": "r²SCAN+rVV10", "program": "our DFT code", "energy_above_hull_meV_per_atom": 0, "magnetic_order_without_4f_moments": "none"}, "notes_on_the_results": {"notes": ["Part of Tl 6p lies far down, among the s bands, which pull its lower mark down to −12.5 eV, and can pull its centre too, which comes out at −5.09 eV, so neither is given as a value.", "Part of Tb 5d lies far down, among the s bands, which pull its lower mark down to −12.3 eV, and can pull its centre too, which comes out at −3.98 eV, so neither is given as a value.", "Part of Ho 5d lies far down, among the s bands, which pull its lower mark down to −12.4 eV, and can pull its centre too, which comes out at −4.04 eV, so neither is given as a value.", "The remaining notes are on the crystal's structure and ground state.", "The ground state's band edges weren't searched for again with spin–orbit coupling, so its gap with that may be too wide."]}, "run_times": {"this_property": ["Our DFT code, r²SCAN+rVV10 single point with density of states (12 atoms, 100 k-points, 800-point k-mesh for the density of states): 56 s on 16 vCPUs (Intel Xeon)."]}}